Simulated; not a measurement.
{"formula": "C3H7N4Cl", "space_group": "C2/c", "property": "Bader charges", "method": {"name": "r²SCAN+rVV10, with Bader's analysis of the density", "program": "our DFT code", "known_error": "In our tests on over 100 crystals, our DFT code's and VASP's mean charges of an element differed by 0.01 e in the median, and by about 0.3 e at most, in perchlorates, where our DFT code's match a calculation with all the electrons."}, "notes": ["Sites are numbered by element in the order of the structure's list, and are given only where an element's atoms differ by 0.05 e or more.", "A Bader charge is not an oxidation state: in a salt it's usually smaller, and in an alloy it also counts how the atoms share the space.", "Our own script averages the atoms' charges, and gives any maximum of the density on a bond between two like atoms of a non-metal or metalloid to those atoms.", "The remaining notes are on the crystal's structure and ground state.", "In a crystal of molecules, the gap in r²SCAN+rVV10 was typically 35 to 45% narrower than by G₀W₀ in our tests."], "structure": {"cell": {"a": 4.573, "b": 16.177, "c": 7.646, "beta": 97.59}, "sites": [["C", "4e", 0, 0.1474, 0.25], ["C", "8f", 0.12, 0.0168, 0.3132], ["H", "4e", 0, 0.2139, 0.25], ["H", "8f", -0.007, 0.3242, 0.5695], ["H", "8f", 0.1759, 0.3587, 0.4138], ["H", "8f", 0.2472, 0.0327, 0.8808], ["N", "8f", 0.0801, 0.3768, 0.5221], ["N", "8f", 0.1875, 0.0982, 0.3505], ["Cl", "4e", 0, 0.7993, 0.25]], "relaxed_in": "r²SCAN+rVV10", "starting_structure": "a measured one from the Crystallography Open Database"}, "values": {"mean_charges_e": {"C": 0.6, "H": 0.34, "N": -0.85, "Cl": -0.77}, "charges_of_unlike_sites_e": {"C1": 1.05, "C2": 0.38, "H1": 0.22, "H2": 0.43, "H3": 0.44, "H4": 0.2, "N1": -0.71, "N2": -0.99}, "mean_basin_volumes_Å3": {"C": 10.0, "H": 4.0, "N": 12.4, "Cl": 32.8}}, "ground_state": {"method": "r²SCAN+rVV10", "program": "our DFT code", "energy_above_hull_meV_per_atom": 298, "magnetic_order": "none"}, "run_times": {"this_property": ["Our DFT code, r²SCAN+rVV10 single point with Bader charges (30 atoms, 135 k-points): 14 s on 16 vCPUs (AMD EPYC)."]}}